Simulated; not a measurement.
{"formula": "Ca3GeO4Cl2", "space_group": "Pnma", "property": "phonon spectrum", "method": {"name": "harmonic phonons by finite displacements in r²SCAN", "program": "The DFT code for the forces and phonopy 4.13 for the interpolation, with our own scripts for the force constants and sums", "known_error": "In our tests of r²SCAN on insulators without moments, the highest optical frequency at Γ, without any longitudinal shift, was typically 1.3% from the measured one (91 crystals) and the entropy at 298 K 1.2% (62), with nine in ten within about 6 and 4%, but one soft polar mode was 30% too low."}, "notes": ["The force constants are from frozen waves at 8 distinct wavevectors, on a superlattice that is at least 11 Å across.", "The LO–TO splitting is from Born charges and ε∞ found by perturbation theory with r²SCAN.", "The optical frequencies at Γ are without the shift of the longitudinal modes.", "The sums over the modes are given whether or not the crystal survives to each temperature, and leave out anharmonicity and thermal expansion.", "An instability between the calculated wavevectors could be missed, as could a weak one to a uniform strain.", "The Debye temperature is that of a Debye spectrum with the same mean frequency, and can lie far from the usual one, which rests on the sound waves.", "The dispersion's lines are in the reciprocal axes of the conventional cell, and run from Γ up to the wave that doubles the primitive cell. A point with * is interpolated, which is least sure for the lowest branches, and can make a real mode imaginary. At ζ = 0 the longitudinal modes have their shift for that direction. Only the lowest and the highest modes are listed, and … stands for the rest.", "Wavevectors q are in the reciprocal axes of the conventional cell.", "The remaining notes are on the crystal's structure and ground state.", "The gap in r²SCAN is typically 20 to 30% too narrow, by our tests."], "structure": {"cell": {"a": 11.614, "b": 10.354, "c": 5.721}, "sites": [["Ca", "4c", 0.0395, 0.25, 0.1006], ["Ca", "8d", 0.165, 0.5807, 0.3831], ["Ge", "4c", 0.2781, 0.25, 0.3216], ["O", "4c", 0.3353, 0.25, 0.6046], ["O", "4c", 0.3973, 0.25, 0.1275], ["O", "8d", 0.1963, 0.1177, 0.222], ["Cl", "8d", 0.0713, 0.0676, 0.7474]], "relaxed_in": "r²SCAN", "starting_structure": "a measured one from the Crystallography Open Database"}, "values": {"has_imaginary_modes": false, "highest_frequency_cm-1": 786, "optical_frequencies_at_gamma_cm-1": [19, 42, 47, 71, 74, 80, 82, 82, 86, 88, 94, 94, 101, 103, 103, 105, 107, 114, 115, 123, 127, 131, 132, 140, 142, 143, 146, 147, 152, 152, 153, 155, 162, 165, 167, 169, 171, 173, 176, 178, 181, 181, 184, 192, 194, 205, 208, 209, 210, 213, 215, 216, 218, 218, 218, 222, 223, 226, 226, 229, 233, 239, 240, 246, 251, 255, 256, 267, 270, 270, 273, 281, 282, 287, 303, 304, 305, 305, 306, 314, 317, 338, 338, 346, 346, 351, 352, 365, 378, 405, 410, 420, 429, 437, 439, 440, 455, 456, 462, 484, 499, 676, 678, 685, 691, 710, 714, 722, 739, 743, 746, 748, 751, 757, 757, 772, 781], "highest_longitudinal_frequency_at_gamma_cm-1": 786, "frequencies_at_zone_boundary_cm-1": {"q = (1/2, 0, 0)": [28, 28, 34, 34, 43, 43, 64, 64, 79, 79, 81, 81, 92, 92, 100, 100, 106, 106, 107, 107, 122, 122, 122, 122, 127, 127, 139, 139, 142, 142, 153, 153, 156, 156, 164, 164, 167, 167, 168, 168, 181, 181, 182, 182, 189, 189, 197, 197, 198, 198, 210, 210, 216, 216, 217, 217, 220, 220, 221, 221, 229, 229, 229, 229, 242, 242, 244, 244, 253, 253, 269, 269, 277, 277, 282, 282, 304, 304, 305, 305, 310, 310, 317, 317, 338, 338, 346, 346, 351, 351, 387, 387, 406, 406, 418, 418, 441, 441, 451, 451, 474, 474, 496, 496, 680, 680, 692, 692, 711, 711, 731, 731, 744, 744, 752, 752, 757, 757, 784, 784], "q = (0, 1/2, 0)": [40, 40, 50, 50, 65, 65, 67, 67, 83, 83, 90, 90, 90, 90, 97, 97, 100, 100, 104, 104, 120, 120, 121, 121, 131, 131, 135, 135, 140, 140, 151, 151, 153, 153, 160, 160, 167, 167, 168, 168, 173, 173, 181, 181, 182, 182, 192, 192, 206, 206, 210, 210, 212, 212, 215, 215, 222, 222, 223, 223, 229, 229, 239, 239, 245, 245, 246, 246, 250, 250, 254, 254, 271, 271, 277, 277, 287, 287, 314, 314, 316, 316, 317, 317, 342, 342, 344, 344, 366, 366, 370, 370, 421, 421, 430, 430, 433, 433, 455, 455, 471, 471, 492, 492, 677, 677, 688, 688, 719, 719, 742, 742, 749, 749, 750, 750, 767, 767, 768, 768], "q = (0, 0, 1/2)": [43, 43, 61, 61, 68, 68, 80, 80, 83, 83, 92, 92, 98, 98, 99, 99, 114, 114, 117, 117, 123, 123, 126, 126, 127, 127, 138, 138, 146, 146, 148, 148, 152, 152, 152, 152, 155, 155, 167, 167, 168, 168, 182, 182, 186, 186, 191, 191, 203, 203, 208, 208, 210, 210, 212, 212, 219, 219, 224, 224, 226, 226, 232, 232, 238, 238, 244, 244, 260, 260, 260, 260, 270, 270, 294, 294, 302, 302, 308, 308, 311, 311, 316, 316, 357, 357, 359, 359, 363, 363, 373, 373, 412, 412, 416, 416, 418, 418, 441, 441, 466, 466, 501, 501, 686, 686, 694, 694, 714, 714, 717, 717, 753, 753, 758, 758, 766, 766, 770, 770], "q = (1/2, 0, 1/2)": [43, 43, 58, 58, 72, 72, 78, 78, 87, 87, 87, 87, 100, 100, 101, 101, 105, 105, 122, 122, 124, 124, 130, 130, 133, 133, 134, 134, 143, 143, 147, 147, 153, 153, 156, 156, 160, 160, 167, 167, 171, 171, 184, 184, 184, 184, 188, 188, 197, 197, 205, 205, 210, 210, 211, 211, 215, 215, 222, 222, 228, 228, 229, 229, 242, 242, 243, 243, 259, 259, 260, 260, 280, 280, 287, 287, 306, 306, 309, 309, 310, 310, 316, 316, 358, 358, 358, 358, 364, 364, 378, 378, 414, 414, 416, 416, 417, 417, 427, 427, 485, 485, 492, 492, 690, 690, 691, 691, 715, 715, 716, 716, 755, 755, 757, 757, 766, 766, 769, 769], "q = (1/2, 1/2, 0)": [50, 50, 50, 50, 64, 64, 64, 64, 77, 77, 77, 77, 98, 98, 98, 98, 109, 109, 109, 109, 121, 121, 121, 121, 134, 134, 134, 134, 149, 149, 149, 149, 152, 152, 152, 152, 169, 169, 169, 169, 179, 179, 179, 179, 185, 185, 185, 185, 208, 208, 208, 208, 213, 213, 213, 213, 221, 221, 221, 221, 233, 233, 233, 233, 243, 243, 243, 243, 251, 251, 251, 251, 275, 275, 275, 275, 303, 303, 303, 303, 318, 318, 318, 318, 343, 343, 343, 343, 370, 370, 370, 370, 420, 420, 420, 420, 444, 444, 444, 444, 485, 485, 485, 485, 683, 683, 683, 683, 728, 728, 728, 728, 750, 750, 750, 750, 768, 768, 768, 768], "q = (0, 1/2, 1/2)": [54, 54, 61, 61, 74, 74, 77, 77, 89, 89, 92, 92, 95, 95, 100, 100, 111, 111, 115, 115, 122, 122, 127, 127, 128, 128, 140, 140, 141, 141, 147, 147, 152, 152, 158, 158, 160, 160, 171, 171, 172, 172, 181, 181, 187, 187, 194, 194, 197, 197, 203, 203, 209, 209, 218, 218, 223, 223, 226, 226, 228, 228, 230, 230, 237, 237, 239, 239, 257, 257, 260, 260, 274, 274, 280, 280, 280, 280, 311, 311, 312, 312, 319, 319, 362, 362, 363, 363, 371, 371, 381, 381, 410, 410, 414, 414, 424, 424, 436, 436, 465, 465, 499, 499, 686, 686, 692, 692, 715, 715, 718, 718, 759, 759, 759, 759, 762, 762, 768, 768], "q = (1/2, 1/2, 1/2)": [59, 59, 59, 59, 74, 74, 74, 74, 88, 88, 88, 88, 103, 103, 103, 103, 107, 107, 107, 107, 127, 127, 127, 127, 133, 133, 133, 133, 148, 148, 148, 148, 159, 159, 159, 159, 162, 162, 162, 162, 177, 177, 177, 177, 191, 191, 191, 191, 197, 197, 197, 197, 211, 211, 211, 211, 226, 226, 226, 226, 231, 231, 231, 231, 236, 236, 236, 236, 255, 255, 255, 255, 276, 276, 276, 276, 302, 302, 302, 302, 315, 315, 315, 315, 363, 363, 363, 363, 378, 378, 378, 378, 413, 413, 413, 413, 422, 422, 422, 422, 486, 486, 486, 486, 689, 689, 689, 689, 717, 717, 717, 717, 759, 759, 759, 759, 765, 765, 765, 765]}, "dispersion_cm-1": {"(ζ, 0, 0)": {"ζ = 0": [0, 0, 0, 19, 42, 47, 71, 74, 80, 82, 84, 86, 88, 94, 96, 101, 103, "…", 752, 757, 757, 781, 786], "ζ = 1/4*": [18, 22, 22, 35, 37, 44, 63, 70, 79, 82, 82, 85, 90, 95, 97, "…", 752, 757, 757, 782, 786], "ζ = 1/2": [28, 28, 34, 34, 43, 43, 64, 64, 79, 79, 81, 81, 92, 92, 99, 99, 106, 106, 107, 107, 122, 122, 122, 122, 127, 127, 139, 139, 142, 142, "…", 731, 731, 744, 744, 752, 752, 757, 757, 784, 784]}, "(0, ζ, 0)": {"ζ = 0": [0, 0, 0, 42, 44, 47, 71, 74, 80, 82, 82, 86, 88, 94, 94, 101, 103, 104, "…", 757, 757, 758, 772, 781], "ζ = 1/4*": [21, 29, 44, 46, 53, 64, 67, 74, 79, 81, 81, 84, 88, 88, 95, "…", 752, 759, 763, 771, 777], "ζ = 1/2": [40, 40, 50, 50, 65, 65, 67, 67, 83, 83, 90, 90, 90, 90, 97, 97, 100, 100, 104, 104, 120, 120, 121, 121, 131, 131, 135, 135, 140, 140, "…", 742, 742, 749, 749, 750, 750, 767, 767, 768, 768]}, "(0, 0, ζ)": {"ζ = 0": [0, 0, 0, 19, 42, 47, 74, 77, 80, 82, 82, 86, 88, 94, 94, 101, 103, 104, "…", 756, 757, 772, 778, 781], "ζ = 1/4*": [35, 42, 43, 50, 61, 70, 73, 77, 81, 86, 89, 91, 94, 98, 100, "…", 757, 759, 770, 775, 775], "ζ = 1/2": [43, 43, 61, 61, 68, 68, 80, 80, 83, 83, 92, 92, 98, 98, 99, 99, 114, 114, 117, 117, 123, 123, 126, 126, 127, 127, 138, 138, 146, 146, "…", 717, 717, 753, 753, 758, 758, 766, 766, 770, 770]}}, "density_of_states": {"bin_width_cm-1": 40, "percent_of_modes": [1, 6, 11, 12, 11, 13, 8, 8, 3, 3, 6, 2, 2, 0, 0, 0, 0, 5, 5, 3]}, "mean_frequency_cm-1": 292, "mean_frequency_by_element_cm-1": {"Ca": 200, "Ge": 297, "O": 431, "Cl": 147}, "debye_temperature_of_the_mean_frequency_K": 560, "widest_gap_cm-1": 159, "branch_groups": [{"branches": 92, "range_cm-1": [0, 393], "kinetic_energy_percent": {"Ca": 38, "O": 26, "Cl": 26}}, {"branches": 12, "range_cm-1": [404, 517], "kinetic_energy_percent": {"O": 84}}, {"branches": 4, "range_cm-1": [676, 697], "kinetic_energy_percent": {"O": 82, "Ge": 18}}, {"branches": 12, "range_cm-1": [710, 786], "kinetic_energy_percent": {"O": 87, "Ge": 12}}], "zero_point_energy_meV_per_atom": 54.2, "vibrational_free_energy_meV_per_atom": {"50 K": 54, "100 K": 51, "200 K": 39, "298 K": 17, "600 K": -88, "1000 K": -283}, "vibrational_entropy_J_per_K_mol_atoms": {"50 K": 2.2, "100 K": 7.3, "200 K": 17.3, "298 K": 24.9, "600 K": 40.5, "1000 K": 52.8}, "isochoric_heat_capacity_J_per_K_mol_atoms": {"50 K": 4.5, "100 K": 10.9, "200 K": 17.6, "298 K": 20.6, "600 K": 23.6, "1000 K": 24.4}, "isochoric_specific_heat_at_298_K_J_per_g_K": 0.628, "mean_on_site_force_constant_N_per_m": {"Ca": 113, "Ge": 599, "O": 219, "Cl": 55}, "rms_displacement_along_one_axis_at_298_K_Å": {"Ca": 0.101, "Ge": 0.077, "O": 0.098, "Cl": 0.151}, "rms_displacement_along_one_axis_at_0_K_Å": {"Ca": 0.051, "Ge": 0.037, "O": 0.059, "Cl": 0.066}, "rms_displacement_by_axis_at_298_K_Å": {"Ca": {"a": 0.111, "b": 0.096, "c": 0.093}, "Ge": {"a": 0.082, "b": 0.076, "c": 0.072}, "O": {"a": 0.104, "b": 0.091, "c": 0.097}, "Cl": {"a": 0.138, "b": 0.174, "c": 0.139}}}, "ground_state": {"method": "r²SCAN", "program": "dft", "energy_above_hull_meV_per_atom": 4, "magnetic_order": "none"}, "notes_on_the_results": {"notes": ["The zone's boundary is listed only where a wave doubles the cell. The softest mode there has 55% of its kinetic energy on Cl and 29% on Ca. Cl moves furthest."]}, "run_times": {"this_property": ["r²SCAN single point (40 atoms, 16 k-points): 42 s on 4 vCPUs (AMD EPYC).", "r²SCAN single point, 147 runs: from 11 s (40 atoms, 16 k-points) to 60 s (80 atoms, 8 k-points) on 16 vCPUs, summing to 60 min.", "r²SCAN DFPT permittivity and Born charges with their ground state (40 atoms, 16 k-points, further k-points of its own for the field's response): 38 s on 16 vCPUs (AMD EPYC).", "phonopy, phonon spectrum and thermal properties from given force constants (40 atoms): 8 s on 4 vCPUs (AMD EPYC).", "phonopy, phonon density of states from given force constants (40 atoms): 4 s on 4 vCPUs (AMD EPYC).", "phonopy, phonon dispersion from given force constants (40 atoms): 3 s on 4 vCPUs (AMD EPYC).", "Together these used 16 vCPU-hours."]}}